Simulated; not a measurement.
{"formula": "SrPt5Ga3", "space_group": "Cmcm", "property": "Bader charges", "method": {"name": "r²SCAN, with Bader's analysis of the density", "program": "our DFT code", "known_error": "In our tests on over 100 crystals, our DFT code's and VASP's mean charges of an element differed by 0.01 e in the median, and by about 0.3 e at most, in perchlorates, where our DFT code's match a calculation with all the electrons."}, "notes": ["Sites are numbered by element in the order of the structure's list, and are given only where an element's atoms differ by 0.05 e or more.", "A Bader charge is not an oxidation state: in a salt it's usually smaller, and in an alloy it also counts how the atoms share the space.", "Our own script averages the atoms' charges, and gives any maximum of the density on a bond between two like atoms of a non-metal or metalloid to those atoms.", "Electrons between the atoms, as in an electride, count as an atom's unless the density has a maximum there.", "The values leave out spin–orbit coupling."], "values": {"mean_charges_e": {"Sr": 1.5, "Pt": -0.72, "Ga": 0.7}, "charges_of_unlike_sites_e": {"Pt1": -0.56, "Pt2": -0.76, "Pt3": -0.76}, "mean_basin_volumes_Å3": {"Sr": 19.7, "Pt": 21.6, "Ga": 13.0}}, "structure": {"cell": {"a": 4.062, "b": 12.932, "c": 12.696}, "sites": [["Sr", "4c", 0, 0.1666, 0.25], ["Pt", "4a", 0, 0, 0], ["Pt", "8f", 0, 0.199, 0.572], ["Pt", "8f", 0, 0.4499, 0.1431], ["Ga", "4c", 0, 0.8947, 0.25], ["Ga", "8f", 0, 0.3815, 0.5432]], "relaxed_in": "r²SCAN", "starting_structure": "a calculated one from the Alexandria database"}, "ground_state": {"method": "r²SCAN", "program": "our DFT code", "energy_above_hull_meV_per_atom": 71, "magnetic_order": "none"}, "run_times": {"this_property": ["Our DFT code, r²SCAN single point with Bader charges (18 atoms, 288 k-points): 27 s on 16 vCPUs (Intel Xeon)."]}}